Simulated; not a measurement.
{"formula": "C16H14O2", "space_group": "P2_1", "property": "band gap under pressure", "method": {"name": "r²SCAN+rVV10, from cells of slightly less and more volume with the shape and atoms relaxed, at 0 K", "program": "dft", "known_error": "In our tests of r²SCAN on nine mostly stiff crystals without moments, the gap's dE/d ln V was on average 1.0 eV from the measured one and its dE/dP 7 meV per GPa, though a soft crystal's error per GPa can be many times that."}, "notes": ["Its molecules, chains or layers are only weakly bound to one another, so the modulus, and any slope per GPa, is rough.", "The remaining notes are on the crystal's structure and ground state.", "In a crystal of molecules, the gap in r²SCAN+rVV10 was typically 35 to 45% narrower than by G₀W₀ in our tests."], "structure": {"cell": {"a": 5.868, "b": 7.526, "c": 13.321, "beta": 95.83}, "sites": [["C", "2a", 0.0054, 0, 0.0642], ["C", "2a", 0.0169, 0.6014, 0.7616], ["C", "2a", 0.0053, 0.3734, 0.4747], ["C", "2a", 0.0688, 0.7939, 0.6166], ["C", "2a", 0.082, 0.1933, 0.3318], ["C", "2a", 0.1067, 0.0961, 0.1474], ["C", "2a", 0.0995, 0.9986, 0.9738], ["C", "2a", 0.1846, 0.6681, 0.285], ["C", "2a", 0.2303, 0.3501, 0.5169], ["C", "2a", 0.3072, 0.1916, 0.1361], ["C", "2a", 0.3001, 0.0951, 0.9634], ["C", "2a", 0.309, 0.1727, 0.3732], ["C", "2a", 0.3812, 0.2495, 0.4661], ["C", "2a", 0.4052, 0.1907, 0.0454], ["C", "2a", 0.3934, 0.6773, 0.255], ["C", "2a", 0.438, 0.7043, 0.1482], ["H", "2a", 0.0202, 0.9259, 0.9093], ["H", "2a", 0.1118, 0.9535, 0.4865], ["H", "2a", 0.0317, 0.675, 0.2318], ["H", "2a", 0.152, 0.4289, 0.9278], ["H", "2a", 0.1581, 0.6543, 0.3639], ["H", "2a", 0.2441, 0.8096, 0.6497], ["H", "2a", 0.2851, 0.4101, 0.5894], ["H", "2a", 0.286, 0.6744, 0.0965], ["H", "2a", 0.3873, 0.2714, 0.1974], ["H", "2a", 0.4266, 0.0924, 0.3346], ["H", "2a", 0.4552, 0.1707, 0.6907], ["H", "2a", 0.4393, 0.7651, 0.9608], ["H", "2a", 0.4444, 0.7288, 0.5006], ["H", "2a", 0.492, 0.8415, 0.1361], ["O", "2a", 0.2089, 0.5349, 0.7623], ["O", "2a", 0.3761, 0.0879, 0.8715]], "relaxed_in": "r²SCAN+rVV10", "starting_structure": "a measured one from the Crystallography Open Database"}, "values": {"gap_slope_with_pressure_meV_per_GPa": -136, "gap_slope_with_log_volume_eV": 1.55, "least_direct_gap_slope_with_log_volume_eV": 1.56, "hydrostatic_bulk_modulus_GPa": 11.4}, "ground_state": {"method": "r²SCAN+rVV10", "program": "dft", "energy_above_hull_meV_per_atom": 210, "band_gap_eV": 3.11, "magnetic_order": "none"}, "notes_on_the_results": {"notes": ["With 2% less and more volume (steps of 0.02 in ln V), and the shape and atoms relaxed, the pressure changes by +0.25 and −0.21 GPa, which is a bulk modulus of 11.4 GPa. Each 1% of volume changes a by 0.27%, b by 0.40% and c by 0.30%, and the angles too.", "The r²SCAN+rVV10 gap changes by −32 meV when squeezed and by +30 meV when stretched, so dE/d ln V is 1.55 eV and dE/dP is −135.6 meV per GPa.", "The gap stays direct, so the least direct gap has nearly the same slope.", "The remaining notes are on the crystal's structure and ground state.", "Its volume ends 9% smaller than in the measured structure from which it began. The calculation leaves out thermal and zero-point expansion."]}, "run_times": {"this_property": ["r²SCAN+rVV10 relaxation in a fixed cell, 9 runs (64 atoms, 72 k-points): from 41 s (1 step) to 3.5 min (10 steps) on 16 vCPUs (Intel Xeon), summing to 20 min.", "r²SCAN+rVV10 single point with band energies, 3 runs (64 atoms, 16 k-points, bands at 40 k-points): 27 to 33 s each on 16 vCPUs (Intel Xeon), summing to 90 s.", "Together these used 5.6 vCPU-hours."]}}